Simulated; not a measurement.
{"formula": "LaB2O4Cl", "space_group": "P-1", "property": "electric field gradients and quadrupole couplings", "method": {"name": "r²SCAN", "program": "dft", "known_error": "In our tests on 74 crystals, 83 quadrupole couplings of various elements lay typically 10% from the measured ones, and within 25% four times in five, though small ones can be far off."}, "notes": ["The gradients are for atoms at rest. Vzz is the tensor's principal value of largest size. A coupling is the size of eQVzz/h, for the isotope's tabulated quadrupole moment Q (Stone, IAEA, INDC(NDS)-0833, 2021). A site's number counts its element's sites in the structure's order.", "The remaining notes are on the crystal's structure and ground state.", "The gap in r²SCAN is typically 20 to 30% too narrow, by our tests."], "caution": "Some of these results are doubtful; see the notes after them.", "values": {"sites": {"La": {"Vzz_1e21_V_per_m2": -7.83, "asymmetry": 0.23, "isotope": "139La", "quadrupole_coupling_size_MHz": 39.0, "highest_NQR_line_MHz": 8.31}, "B1": {"Vzz_1e21_V_per_m2": 2.7, "asymmetry": 0.42, "isotope": "11B", "quadrupole_coupling_size_MHz": 2.65, "highest_NQR_line_MHz": 1.36}, "B2": {"Vzz_1e21_V_per_m2": 2.49, "asymmetry": 0.52, "isotope": "11B", "quadrupole_coupling_size_MHz": 2.44, "highest_NQR_line_MHz": 1.28}, "O1": {"Vzz_1e21_V_per_m2": 8.6, "asymmetry": 0.34, "isotope": "17O", "quadrupole_coupling_size_MHz": 5.32, "highest_NQR_line_MHz": 1.56}, "O2": {"Vzz_1e21_V_per_m2": -5.77, "asymmetry": 0.61, "isotope": "17O", "quadrupole_coupling_size_MHz": 3.57, "highest_NQR_line_MHz": 1.01}, "O3": {"Vzz_1e21_V_per_m2": -4.71, "asymmetry": 0.89, "isotope": "17O", "quadrupole_coupling_size_MHz": 2.92, "highest_NQR_line_MHz": 0.785}, "O4": {"Vzz_1e21_V_per_m2": 8.37, "asymmetry": 0.67, "isotope": "17O", "quadrupole_coupling_size_MHz": 5.18, "highest_NQR_line_MHz": 1.45}, "Cl": {"Vzz_1e21_V_per_m2": -3.51, "asymmetry": 0.59, "Vzz_axis": "at 73° to its shortest bond (to B)", "isotope": "35Cl", "quadrupole_coupling_size_MHz": 6.94, "highest_NQR_line_MHz": 3.67}}}, "structure": {"cell": {"a": 4.238, "b": 6.629, "c": 8.203, "alpha": 82.04, "beta": 89.29, "gamma": 72.12}, "sites": [["La", "2i", 0.2137, 0.0321, 0.2219], ["B", "2i", 0.1662, 0.3502, 0.8539], ["B", "2i", 0.4368, 0.4378, 0.1919], ["O", "2i", 0.0992, 0.4649, 0.1756], ["O", "2i", 0.1617, 0.1547, 0.9201], ["O", "2i", 0.366, 0.7626, 0.7926], ["O", "2i", 0.4773, 0.3752, 0.8199], ["Cl", "2i", 0.1479, 0.2028, 0.543]], "relaxed_in": "r²SCAN", "starting_structure": "a measured one from the Crystallography Open Database"}, "ground_state": {"method": "r²SCAN", "program": "dft", "energy_above_hull_meV_per_atom": 0, "magnetic_order": "none"}, "notes_on_the_results": {"notes": ["By Löwdin's projections, Cl's p orbital along the axis of Vzz holds 1.87 electrons, and the two across it 1.81 each on average. These counts move charge from anions to cations, so they compare only between sites with like neighbours, and to about 0.03 electron. In our tests an imbalance of under 0.2 electron followed the gradient poorly.", "Where the asymmetry is near 1, Vzz's sign and axis say little."]}, "run_times": {"this_property": ["r²SCAN single point with electric field gradients (16 atoms, 180 k-points): 9 s on 16 vCPUs (AMD EPYC).", "r²SCAN single point (16 atoms, 180 k-points): 13 s on 16 vCPUs (AMD EPYC).", "Together these used 5.9 vCPU-minutes."]}}